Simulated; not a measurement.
{"formula": "C36H16F10O2", "space_group": "P-1", "property": "Bader charges", "method": {"name": "r²SCAN+rVV10, with Bader's analysis of the density", "program": "our DFT code", "known_error": "In our tests on over 100 crystals, our DFT code's and VASP's mean charges of an element differed by 0.01 e in the median, and by about 0.3 e at most, in perchlorates, where our DFT code's match a calculation with all the electrons."}, "notes": ["Sites are numbered by element in the order of the structure's list, and are given only where an element's atoms differ by 0.05 e or more.", "A Bader charge is not an oxidation state: in a salt it's usually smaller, and in an alloy it also counts how the atoms share the space.", "Our own script averages the atoms' charges, and gives any maximum of the density on a bond between two like atoms of a non-metal or metalloid to those atoms."], "caution": "The crystal's structure or ground state is in some doubt; see the notes after the results.", "values": {"mean_charges_e": {"C": 0.22, "H": 0.08, "O": -1.15, "F": -0.68}, "charges_of_unlike_sites_e": {"C1": -0.02, "C2": -0.03, "C3": -0.02, "C4": 0.0, "C5": -0.01, "C6": -0.01, "C7": 1.16, "C8": -0.02, "C9": -0.03, "C10": 0.0, "C11": -0.01, "C12": 0.0, "C13": -0.02, "C14": -0.02, "C15": 0.02, "C16": 1.06, "C17": 0.01, "C18": 1.86, "H1": 0.06, "H2": 0.07, "H3": 0.06, "H4": 0.11, "H5": 0.06, "H6": 0.09, "H7": 0.09, "H8": 0.07}, "mean_basin_volumes_Å3": {"C": 9.4, "H": 6.1, "O": 18.4, "F": 14.8}}, "structure": {"cell": {"a": 4.834, "b": 9.388, "c": 14.427, "alpha": 99.19, "beta": 98.59, "gamma": 97.25}, "sites": [["C", "2i", 0.0236, 0.3549, 0.3646], ["C", "2i", 0.0265, 0.1791, 0.786], ["C", "2i", 0.0591, 0.7704, 0.5989], ["C", "2i", 0.1288, 0.6231, 0.7199], ["C", "2i", 0.132, 0.0186, 0.8966], ["C", "2i", 0.1101, 0.0769, 0.1465], ["C", "2i", 0.1428, 0.2296, 0.4915], ["C", "2i", 0.2152, 0.9174, 0.257], ["C", "2i", 0.2057, 0.1485, 0.8637], ["C", "2i", 0.2722, 0.4417, 0.4281], ["C", "2i", 0.2909, 0.0482, 0.2249], ["C", "2i", 0.2907, 0.8716, 0.6429], ["C", "2i", 0.3473, 0.3695, 0.5039], ["C", "2i", 0.3642, 0.7244, 0.7646], ["C", "2i", 0.4269, 0.5752, 0.4233], ["C", "2i", 0.4686, 0.2431, 0.9123], ["C", "2i", 0.4532, 0.8486, 0.7274], ["C", "2i", 0.4509, 0.6099, 0.1212], ["H", "2i", 0.0659, 0.5297, 0.7517], ["H", "2i", 0.0748, 0.2776, 0.7579], ["H", "2i", 0.1538, 0.1766, 0.119], ["H", "2i", 0.2691, 0.9919, 0.9557], ["H", "2i", 0.3458, 0.8899, 0.3173], ["H", "2i", 0.346, 0.9656, 0.6111], ["H", "2i", 0.3714, 0.6334, 0.3661], ["H", "2i", 0.4769, 0.7071, 0.8315], ["O", "2i", 0.3737, 0.782, 0.0205], ["F", "2i", -0.0097, 0.7751, 0.4308], ["F", "2i", 0.1937, 0.5444, 0.0793], ["F", "2i", 0.2774, 0.1086, 0.486], ["F", "2i", 0.3643, 0.4812, 0.9001], ["F", "2i", 0.4571, 0.626, 0.2165]], "relaxed_in": "r²SCAN+rVV10", "starting_structure": "a measured one from the Crystallography Open Database"}, "ground_state": {"method": "r²SCAN+rVV10", "program": "our DFT code", "energy_above_hull_meV_per_atom": 266, "magnetic_order": "none"}, "notes_on_the_results": {"notes": ["The remaining notes are on the crystal's structure and ground state.", "Its volume ends 7% smaller than in the measured structure from which it began. The calculation leaves out thermal and zero-point expansion.", "In our tests on crystals of molecules, so narrow a gap in r²SCAN+rVV10 was typically 25 to 40% narrower than HSE06's, which may itself be too narrow."]}, "run_times": {"this_property": ["Our DFT code, r²SCAN+rVV10 single point with Bader charges (64 atoms, 72 k-points): 72 s on 16 vCPUs (Intel Xeon)."]}}